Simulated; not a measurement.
{"step": "CN* → C* + N*", "face": "CoSi₂(110)", "about": "Part of a network of reactions for the thermal atomic layer deposition of CoSi2 on itself. The slab was cut from the crystal at rev-vdW-DF2's lattice (a = 5.349 Å), and is 7.6 Å thick, with its lowest 60% of atoms held and Co and Si outermost. In rev-vdW-DF2 its surface energy is 16% above that of the lowest face that was tried, (111), at chemical potentials midway between those of the film's equilibria with its two neighbouring solids. In rev-vdW-DF2's tests of this slab with Cl, CO and an adatom, a finer k-mesh than the energies' moved an energy of adsorption by up to 0.03 eV (1.8%), a wider cell (where the site was the same) by 0.02 eV (1.3%), and more held layers by 0.03 eV (1.8%), where the percentages are of those energies' mean size.", "method": "Plane-wave PAW DFT in our DFT code. rev-vdW-DF2 made the structures and vibrations, from starts that learned potentials proposed, and r²SCAN+rVV10, optB88-vdW and RPBE are single points on those structures. optB88-vdW is close kin to rev-vdW-DF2, so their agreement shows little, and RPBE has no dispersion, so it binds large fragments too weakly. A star marks what is adsorbed. Each fragment is alone in its cell on a clean face, where a film that grows is crowded and rough. Energies are electronic, with no zero-point energy unless they say so. The slab is Co30Si60, with its lowest 54 atoms held, in a cell of 1.21 nm² by 22.5 Å, with a dipole correction. Its k-mesh is 2×2 shifted for structures and 3×3 shifted for energies, which are extrapolated from a Gaussian smearing of 0.2 eV. Each energy had a search for lower electronic states. rev-vdW-DF2's also tested for a magnet, and the other methods have spin only where it found one. Wavenumbers are with the slab held still, so by the reduced mass the stretch of a bond to one of its atoms is too low, by up to about half where that atom is much the lighter. Reactants and products are each at their lowest found, and apart, from runs that aren't among those timed here. Atoms count as bonded within 1.22 times the sum of their covalent radii plus 0.1 Å, and hollows of different stacking aren't told apart.", "search": "The learned potential PET-MAD began 18 scans and 40 guesses with the bonds half made, and refined the lowest, which it also tried at 24 other places. Another learned potential climbed from 32 copies of the lowest tops. DFT tried 3 of the lowest paths, and a lower one may exist. Moves between sites and conformers are taken to be faster than the step. One calculator jumped between all these structures, which is the likely cause of any warning on its trajectory's energy.", "known_errors": ["Against 15 barriers of small molecules on Ru, Rh, Ir and NiAl, derived from measurements (three are those of functionals that match molecular beams, one of them RPBE), the mean absolute error was 0.41 eV (46% of the mean size) in rev-vdW-DF2, 0.50 (55%) in r²SCAN+rVV10, 0.35 (39%) in optB88-vdW and 0.16 (18%) in RPBE. On average rev-vdW-DF2 put the 7 from the gas 0.56 eV (77%) too low, the 5 splittings on the surface 0.29 eV (31%) too low and the 3 recombinations 0.28 eV (22%) too high. In rev-vdW-DF2, 29 differences between them of over 0.2 eV (0.87 on average) were 58% off, and 86% had the right sign. So rev-vdW-DF2 missed our pass mark (0.2 eV and 25%, with differences under 50% off and 85% right in sign). RPBE met it. Trends between faces are barely tested. No measured case had a halogen, a precursor or a large ligand, or was on Mo or a silicide.", "A random 162 steps were searched again on PET-MAD alone, about three times as hard and from another seed. In rev-vdW-DF2 its top was over 0.1 eV lower (about 14% of a typical barrier) in 24, and that much higher in 11. Only 10 of the lower ones were converged saddles that lead to the products, and those were at most 0.5 eV lower.", "As a test of the program alone, VASP made r²SCAN+rVV10 single points on the same structures for 1099 steps of smaller fragments without spin. Its barriers differed from our DFT code's by a mean 0.004 eV (0.6% of their mean size), and by at most 0.03."], "outcome": "The top is a saddle that was converged on DFT's forces, with a negative curvature along its mode. DFT relaxations from its two sides gave the structures before and after it. Those could stop at 0.05 eV/Å, so either may be a shelf and no true minimum.", "top_above_the_reactants_eV": {"rev-vdW-DF2": 1.33, "r²SCAN+rVV10": 1.57, "optB88-vdW": 1.26, "RPBE": 1.48, "range": "0.31 eV, 22% of their mean size (0.31 eV without RPBE)"}, "reaction_energy_eV": {"rev-vdW-DF2": 0.33, "r²SCAN+rVV10": 0.25, "optB88-vdW": 0.24, "RPBE": 0.41, "range": "0.17 eV, 55% of their mean size (0.09 eV without RPBE)", "signs": "agree"}, "rates": {"about": "By transition-state theory, at kT/h over the highest in free energy of the top and the two sides, with no tunnelling, diffusion or count of equivalent paths. Where two fragments meet, a constant is per site, and is to be multiplied by both coverages. The adsorbate's atoms vibrate harmonically on a rigid slab, with imaginary modes and those under 50 cm⁻¹ raised to that, which understates the entropy of what is loosely bound.", "°C": [200, 300, 400], "forward": {"rev-vdW-DF2_zero_point_change_to_the_top_eV": -0.03, "rev-vdW-DF2_prefactor_over_the_top_at_300_°C_per_s": "3.3e+12", "log10_rate_constant_per_s": {"rev-vdW-DF2": [-1.3, 1.1, 2.8], "r²SCAN+rVV10": [-3.9, -1.0, 1.0], "optB88-vdW": [-0.5, 1.8, 3.4], "RPBE": [-2.9, -0.2, 1.7], "range": [3.4, 2.8, 2.4], "range_without_RPBE": [3.4, 2.8, 2.4]}}, "backward": {"rev-vdW-DF2_zero_point_change_to_the_top_eV": -0.03, "rev-vdW-DF2_prefactor_over_the_top_at_300_°C_per_s": "5.9e+12", "log10_rate_constant_per_s": {"rev-vdW-DF2": [2.4, 4.2, 5.5], "r²SCAN+rVV10": [-1.0, 1.5, 3.2], "optB88-vdW": [2.3, 4.1, 5.4], "RPBE": [1.7, 3.6, 5.0], "range": [3.4, 2.7, 2.3], "range_without_RPBE": [3.4, 2.7, 2.3]}}}, "in_rev-vdW-DF2": {"apart": {"CN*": "C to 1 Co and 1 Si; N to 1 Co and 1 Si", "C*": "C to 2 Co and 2 Si", "N*": "N to 1 Co and 2 Si"}, "along_the_path": {"before": {"eV_against_the_top_on_the_structures_mesh": -1.08, "parting_C1–N2_Å": 1.34, "bonded": "C to 2 Si; N to 2 Si"}, "top": {"eV_against_the_top_on_the_structures_mesh": 0.0, "parting_C1–N2_Å": 2.11, "bonded": "C to 1 Co and 2 Si; N to 1 Co and 2 Si"}, "after": {"eV_against_the_top_on_the_structures_mesh": -0.51, "parting_C1–N2_Å": 3.63, "bonded": "C to 1 Co and 2 Si; N to 1 Co and 2 Si"}}, "at_the_top": {"bonds_to_the_slab_Å": {"C1–Si(s)": [1.82, 1.82], "C1–Co(s)": [2.1], "N2–Si(s)": [1.76, 1.77], "N2–Co(s)": [2.15]}, "bader_charge_e": -3.24, "bader_charges_e": {"C1": -1.55, "N2": -1.68}, "work_function_eV": {"clean": 5.09, "with_it": 5.09}, "d_band_centre_of_the_bonded_atoms_when_clean_eV": -1.46, "largest_move_of_a_slab_atom_Å": 0.52, "wavenumbers_cm-1": "258i 318 381 430 757 874", "structure_Å": "C1 0.00 0.00 0.25; N2 -0.69 1.99 0.26; Co(s) 0.22 -0.62 -1.74; Si(s) -1.37 -1.18 0.05; Si(s) 1.80 -0.12 0.03; Co(s) -0.90 2.62 -1.79; Si(s) -2.43 2.12 -0.01; Si(s) 0.61 3.15 0.01"}}, "run_times": ["a search for a fragment's poses with the learned potential PET-MAD (92 atoms): 312 s on 16 vCPUs (Intel Xeon).", "a search for a step's saddles with the learned potential PET-MAD (92 atoms): 515 s on 16 vCPUs (AMD EPYC).", "rev-vdW-DF2 search for a saddle and its ends in our DFT code, with the learned potential PET-MAD choosing the steps, 2 runs (92 atoms): 679 to 700 s each on 16 vCPUs (AMD EPYC, Intel Xeon).", "rev-vdW-DF2 relaxation of a slab in our DFT code (90 atoms): 25 s on 16 vCPUs (AMD EPYC).", "rev-vdW-DF2 single point on a slab in our DFT code, with a search for lower electronic states, 3 runs (90 to 92 atoms): 28 to 516 s each on 16 vCPUs (AMD EPYC, Intel Xeon).", "r²SCAN+rVV10 single point on a slab in our DFT code, with a search for lower electronic states, 2 runs (90 to 92 atoms): 234 to 279 s each on 16 vCPUs (Intel Xeon).", "optB88-vdW single point on a slab in our DFT code, with a search for lower electronic states, 2 runs (90 to 92 atoms): 46 to 69 s each on 16 vCPUs (AMD EPYC, Intel Xeon).", "RPBE single point on a slab in our DFT code, with a search for lower electronic states, 2 runs (90 to 92 atoms): 50 to 75 s each on 16 vCPUs (Intel Xeon).", "searches for saddles and their ends with a learned potential, and not DFT (92 atoms): 25 s on one shared H100.", "rev-vdW-DF2 force constants of an adsorbate by finite differences in our DFT code (92 atoms): 368 s on 16 vCPUs (Intel Xeon)."]}